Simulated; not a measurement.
{"formula": "PdZnIn", "space_group": "I4/mmm", "property": "Bader charges", "method": {"name": "r²SCAN, with Bader's analysis of the density", "program": "our DFT code", "known_error": "In our tests on over 100 crystals, our DFT code's and VASP's mean charges of an element differed by 0.01 e in the median, and by about 0.3 e at most, in perchlorates, where our DFT code's match a calculation with all the electrons."}, "notes": ["A Bader charge is not an oxidation state: in a salt it's usually smaller, and in an alloy it also counts how the atoms share the space.", "Our own script averages the atoms' charges, and gives any maximum of the density on a bond between two like atoms of a non-metal or metalloid to those atoms.", "Electrons between the atoms, as in an electride, count as an atom's unless the density has a maximum there."], "structure": {"cell": {"a": 3.159, "c": 21.071}, "sites": [["Pd", "4e", 0, 0, 0.1497], ["Zn", "4e", 0, 0, 0.2838], ["In", "4e", 0, 0, 0.432]], "relaxed_in": "r²SCAN", "starting_structure": "a calculated one from the Alexandria database"}, "values": {"mean_charges_e": {"Pd": -0.64, "Zn": 0.31, "In": 0.34}, "mean_basin_volumes_Å3": {"Pd": 18.3, "Zn": 12.5, "In": 21.8}}, "ground_state": {"method": "r²SCAN", "program": "our DFT code", "energy_above_hull_meV_per_atom": 70, "magnetic_order": "none"}, "notes_on_the_results": {"notes": ["The remaining notes are on the crystal's structure and ground state.", "Another structure of this formula, one from Alexandria in space group Cmcm, lies 42 meV per atom below the crystal."]}, "run_times": {"this_property": ["Our DFT code, r²SCAN single point with Bader charges (6 atoms, 1,024 k-points): 30 s on 4 vCPUs (Intel Xeon)."]}}